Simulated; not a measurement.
{"series": "Hyperfine couplings: single H atoms in oxygen vacancies in amorphous Ga–Zn oxide (Ga:Zn = 1:2)", "what_changes": "the site", "about": "These values are gathered from the members' own records, and the series may have further members that aren't given here. A pair of members is compared in the methods that have both. The methods disagree on it if two put it in opposite orders, each by more than any stated margin, and it's otherwise too close to tell if one is within that margin. Signs are counted likewise. A percentage is null where the mean size is within the margin. Agreement between methods doesn't show that they're right.", "quantities": [{"quantity": "the standard deviation of the whole ESR pattern at charge 0 (with one electron trapped on metals), in mT", "methods_and_checks": ["Plane-wave PAW DFT in VASP 6.6.1, with the potentials In_d, Ga_d_GW, Zn, O and H, at 450 eV, in a periodic amorphous cell of about 72 metal atoms, made self-consistent at the one k-point (¼, ¼, ¼). Each run begins with a rough one in PBEsol, which in a charged cell gives a BRMIX warning, as it starts from neutral atoms. Every run is a single point at a structure that r²SCAN relaxed in our DFT code, in a cell that a learned potential had quenched. A defect's structure is a minimum from a search about one site. It needn't be the lowest there, nor its charge the stable one. The cell has one defect for about 100 O, and a uniform background cancels any charge. Its O are matched to the perfect film's by the least movement, which also names any vacant site, and a distance from the defect is from the nearest of that site and its H. r²SCAN and LAK are meta-GGAs, and HSE06 is a screened hybrid. A hyperfine coupling, as ESR or ENDOR sees it, is between the cell's one unpaired electron and a nucleus, with the atoms at rest, scalar relativity and no spin–orbit coupling. It has an isotropic (Fermi contact) part and a dipolar one, and its principal values include both. The core's polarisation is included for O, and left out for the metals. The nuclear g-factors are 5.586 for ¹H, −0.758 for ¹⁷O, 1.231 for ¹¹⁵In, 1.344 for ⁶⁹Ga and 0.350 for ⁶⁷Zn, from PySCF's table. An atom's spin is that within its own sphere, so the atoms' spins add up to less than one, and H's small sphere holds only about 37% of a neutral H atom's. The spread is the share of the atoms over which the spin lies, by the participation ratio of their spins' sizes. The pattern's standard deviation is that in field of all the ESR lines together, resolved splittings included, from the couplings of all the cell's In, Ga and H, taken as those isotopes, over all directions, at a g of 2 and in a much greater field. It isn't one line's width, and where one nucleus gives most of it, ESR may see separate lines. In, Ga and Zn count as bonded to O within 2.65, 2.35 and 2.5 Å, and to H within 2.45, 2.2 and 2.25, and H to O within 1.3. Such a form is almost never the stable one, and many sites have none. Of about 2,100, 99% lay over the mean of the two neighbouring charges in HSE06, and a neutral H atom by 1.7 to 3.2 eV. In eight small radicals in r²SCAN, each element's largest principal values were on average within 3% of those of PySCF with all electrons. In another, whose spin lies in a p orbital of O, r²SCAN's isotropic part there was 50% too large, and HSE06's 4%. At a Zn with spin in its d shell, the core's term that is left out can exceed the isotropic coupling. In six defects' cells in r²SCAN, four k-points moved the largest isotropic coupling by at most 3%, though in three the gap closed, so a larger cell, which wasn't tried, might not hold the electron so. LAK's and HSE06's values are at r²SCAN's structure, and would differ at their own. No second code has repeated a film. Against the largest principal values at ten nuclei, of interstitial Zn in ZnSe, H in CaF₂, muonium in MgO and the radicals ZnH, GaO and InO, HSE06's median miss was 5%, with eight within 30%, which passes our bars of 15% and three quarters. r²SCAN's was 5%, and LAK's 6%. But the only Ga and In among them, in GaO and InO, were 46 and 68% too small in HSE06, 30 and 44% in r²SCAN, and 10 and 12% in LAK. We found no measured coupling of a vacancy, or in a film."], "members": [{"member": "cell 1, site 117", "note": "Its form is shallow in r²SCAN, and may ionise in a larger cell. Its form lies over another that a wider search found at its site.", "r²SCAN": 69.8, "LAK": 72.4, "HSE06": 75.7}, {"member": "cell 1, site 123"}, {"member": "cell 1, site 154", "note": "Its form lies over another that a wider search found at its site.", "r²SCAN": 42.1, "LAK": 43.9, "HSE06": 47.0}, {"member": "cell 1, site 154, from a later search", "r²SCAN": 81.4, "HSE06": 84.7}, {"member": "cell 2, site 108", "r²SCAN": 57.1, "LAK": 59.2, "HSE06": 61.2}, {"member": "cell 2, site 131"}, {"member": "cell 3, site 113"}, {"member": "cell 3, site 124", "note": "Its form lies over another that a wider search found at its site."}, {"LAK": 2.0}, {"member": "cell 4, site 104", "note": "Its form lies over another that a wider search found at its site."}, {"member": "cell 4, site 120", "note": "Its form is shallow in r²SCAN, and may ionise in a larger cell.", "r²SCAN": 109.0, "LAK": 116.2, "HSE06": 114.9}, {"member": "cell 4, site 75", "note": "Its form is shallow in r²SCAN, and may ionise in a larger cell.", "r²SCAN": 122.5, "LAK": 130.5, "HSE06": 131.2}, {"member": "cell 5, site 116", "note": "Its form is shallow in r²SCAN, and may ionise in a larger cell. Its form lies over another that a wider search found at its site.", "r²SCAN": 95.2, "LAK": 99.5, "HSE06": 98.8}, {"member": "cell 5, site 116, from a later search", "note": "Its form is shallow in r²SCAN, and may ionise in a larger cell.", "r²SCAN": 128.3, "LAK": 135.9, "HSE06": 133.9}, {"member": "cell 5, site 138"}, {"member": "cell 6, site 126", "note": "Its form lies over another that a wider search found at its site."}, {"note": "Its form is shallow in r²SCAN, and may ionise in a larger cell.", "r²SCAN": 111.9, "LAK": 119.1, "HSE06": 118.2}, {"member": "cell 6, site 147", "r²SCAN": 55.0, "LAK": 56.6, "HSE06": 58.7}, {"member": "cell 6, site 73", "note": "Its form is shallow in r²SCAN, and may ionise in a larger cell. Its form lies over another that a wider search found at its site.", "r²SCAN": 80.2, "LAK": 83.8, "HSE06": 83.0}, {"member": "cell 7, site 107", "note": "Its form lies over another that a wider search found at its site.", "r²SCAN": 4.1, "LAK": 3.6, "HSE06": 4.1}, {"member": "cell 7, site 107, from a later search", "note": "Its form is shallow in r²SCAN, and may ionise in a larger cell. Its form relaxes to another structure in HSE06.", "r²SCAN": 4.6, "LAK": 3.7, "HSE06": 4.2}, {"member": "cell 7, site 122", "note": "Its form is shallow in r²SCAN, and may ionise in a larger cell."}, {"member": "cell 7, site 140", "note": "Its form lies over another that a wider search found at its site.", "HSE06": 1.6}, {"member": "cell 7, site 140, from a later search", "note": "Its form is shallow in r²SCAN, and may ionise in a larger cell. Its form lies over another that a wider search found at its site.", "r²SCAN": 72.5, "LAK": 78.5, "HSE06": 75.8}]}, {"quantity": "⁶⁹Ga's isotropic coupling at the metal with the most spin at charge 0 (with one electron trapped on metals), in MHz", "methods_and_checks": ["Plane-wave PAW DFT in VASP 6.6.1, with the potentials In_d, Ga_d_GW, Zn, O and H, at 450 eV, in a periodic amorphous cell of about 72 metal atoms, made self-consistent at the one k-point (¼, ¼, ¼). Each run begins with a rough one in PBEsol, which in a charged cell gives a BRMIX warning, as it starts from neutral atoms. Every run is a single point at a structure that r²SCAN relaxed in our DFT code, in a cell that a learned potential had quenched. A defect's structure is a minimum from a search about one site. It needn't be the lowest there, nor its charge the stable one. The cell has one defect for about 100 O, and a uniform background cancels any charge. Its O are matched to the perfect film's by the least movement, which also names any vacant site, and a distance from the defect is from the nearest of that site and its H. r²SCAN and LAK are meta-GGAs, and HSE06 is a screened hybrid. A hyperfine coupling, as ESR or ENDOR sees it, is between the cell's one unpaired electron and a nucleus, with the atoms at rest, scalar relativity and no spin–orbit coupling. It has an isotropic (Fermi contact) part and a dipolar one, and its principal values include both. The core's polarisation is included for O, and left out for the metals. The nuclear g-factors are 5.586 for ¹H, −0.758 for ¹⁷O, 1.231 for ¹¹⁵In, 1.344 for ⁶⁹Ga and 0.350 for ⁶⁷Zn, from PySCF's table. An atom's spin is that within its own sphere, so the atoms' spins add up to less than one, and H's small sphere holds only about 37% of a neutral H atom's. The spread is the share of the atoms over which the spin lies, by the participation ratio of their spins' sizes. The pattern's standard deviation is that in field of all the ESR lines together, resolved splittings included, from the couplings of all the cell's In, Ga and H, taken as those isotopes, over all directions, at a g of 2 and in a much greater field. It isn't one line's width, and where one nucleus gives most of it, ESR may see separate lines. In, Ga and Zn count as bonded to O within 2.65, 2.35 and 2.5 Å, and to H within 2.45, 2.2 and 2.25, and H to O within 1.3. Such a form is almost never the stable one, and many sites have none. Of about 2,100, 99% lay over the mean of the two neighbouring charges in HSE06, and a neutral H atom by 1.7 to 3.2 eV. In eight small radicals in r²SCAN, each element's largest principal values were on average within 3% of those of PySCF with all electrons. In another, whose spin lies in a p orbital of O, r²SCAN's isotropic part there was 50% too large, and HSE06's 4%. At a Zn with spin in its d shell, the core's term that is left out can exceed the isotropic coupling. In six defects' cells in r²SCAN, four k-points moved the largest isotropic coupling by at most 3%, though in three the gap closed, so a larger cell, which wasn't tried, might not hold the electron so. LAK's and HSE06's values are at r²SCAN's structure, and would differ at their own. No second code has repeated a film. Against the largest principal values at ten nuclei, of interstitial Zn in ZnSe, H in CaF₂, muonium in MgO and the radicals ZnH, GaO and InO, HSE06's median miss was 5%, with eight within 30%, which passes our bars of 15% and three quarters. r²SCAN's was 5%, and LAK's 6%. But the only Ga and In among them, in GaO and InO, were 46 and 68% too small in HSE06, 30 and 44% in r²SCAN, and 10 and 12% in LAK. We found no measured coupling of a vacancy, or in a film."], "members": [{"member": "cell 1, site 117, Ga 17 (4 O)", "note": "Its form is shallow in r²SCAN, and may ionise in a larger cell. Its form lies over another that a wider search found at its site.", "r²SCAN": 1740.0, "LAK": 1806.0, "HSE06": 1889.0}, {"member": "cell 1, site 154, Ga 14 (3 O)", "note": "Its form lies over another that a wider search found at its site.", "r²SCAN": 1049.0, "LAK": 1093.0, "HSE06": 1173.0}, {"member": "cell 1, site 154, from a later search, Ga 14 (3 O)", "r²SCAN": 2031.0, "LAK": 2136.0, "HSE06": 2112.0}, {"member": "cell 2, site 108, Ga 19 (3 O)", "r²SCAN": 1427.0, "LAK": 1479.0, "HSE06": 1528.0}, {"note": "Its form lies over another that a wider search found at its site."}, {"member": "cell 4, site 120, Ga 17 (3 O)", "note": "Its form is shallow in r²SCAN, and may ionise in a larger cell.", "r²SCAN": 2727.0, "LAK": 2907.0, "HSE06": 2874.0}, {"member": "cell 4, site 75, Ga 3 (3 O)", "note": "Its form is shallow in r²SCAN, and may ionise in a larger cell.", "r²SCAN": 3052.0, "LAK": 3255.0, "HSE06": 3274.0}, {"member": "cell 5, site 116, Ga 13 (3 O)", "note": "Its form is shallow in r²SCAN, and may ionise in a larger cell. Its form lies over another that a wider search found at its site.", "r²SCAN": 2343.0, "LAK": 2455.0, "HSE06": 2436.0}, {"member": "cell 5, site 116, from a later search, Ga 1 (3 O)", "note": "Its form is shallow in r²SCAN, and may ionise in a larger cell.", "r²SCAN": 3187.0, "LAK": 3380.0, "HSE06": 3328.0}, {"note": "Its form lies over another that a wider search found at its site."}, {"note": "Its form is shallow in r²SCAN, and may ionise in a larger cell.", "r²SCAN": 2796.0, "LAK": 2978.0, "HSE06": 2955.0}, {"member": "cell 6, site 147, Ga 21 (3 O)", "r²SCAN": 1374.0, "LAK": 1413.0, "HSE06": 1467.0}, {"member": "cell 6, site 73, Ga 17 (3 O)", "note": "Its form is shallow in r²SCAN, and may ionise in a larger cell. Its form lies over another that a wider search found at its site.", "r²SCAN": 2005.0, "LAK": 2094.0, "HSE06": 2075.0}, {"note": "Its form is shallow in r²SCAN, and may ionise in a larger cell."}, {"member": "cell 7, site 140, from a later search, Ga 9 (3 O)", "note": "Its form is shallow in r²SCAN, and may ionise in a larger cell. Its form lies over another that a wider search found at its site.", "r²SCAN": 1812.0, "LAK": 1960.0, "HSE06": 1894.0}]}, {"quantity": "¹H's isotropic coupling at an H that isn't a hydroxyl's at charge 0 (with one electron trapped on metals), in MHz", "methods_and_checks": ["Plane-wave PAW DFT in VASP 6.6.1, with the potentials In_d, Ga_d_GW, Zn, O and H, at 450 eV, in a periodic amorphous cell of about 72 metal atoms, made self-consistent at the one k-point (¼, ¼, ¼). Each run begins with a rough one in PBEsol, which in a charged cell gives a BRMIX warning, as it starts from neutral atoms. Every run is a single point at a structure that r²SCAN relaxed in our DFT code, in a cell that a learned potential had quenched. A defect's structure is a minimum from a search about one site. It needn't be the lowest there, nor its charge the stable one. The cell has one defect for about 100 O, and a uniform background cancels any charge. Its O are matched to the perfect film's by the least movement, which also names any vacant site, and a distance from the defect is from the nearest of that site and its H. r²SCAN and LAK are meta-GGAs, and HSE06 is a screened hybrid. A hyperfine coupling, as ESR or ENDOR sees it, is between the cell's one unpaired electron and a nucleus, with the atoms at rest, scalar relativity and no spin–orbit coupling. It has an isotropic (Fermi contact) part and a dipolar one, and its principal values include both. The core's polarisation is included for O, and left out for the metals. The nuclear g-factors are 5.586 for ¹H, −0.758 for ¹⁷O, 1.231 for ¹¹⁵In, 1.344 for ⁶⁹Ga and 0.350 for ⁶⁷Zn, from PySCF's table. An atom's spin is that within its own sphere, so the atoms' spins add up to less than one, and H's small sphere holds only about 37% of a neutral H atom's. The spread is the share of the atoms over which the spin lies, by the participation ratio of their spins' sizes. The pattern's standard deviation is that in field of all the ESR lines together, resolved splittings included, from the couplings of all the cell's In, Ga and H, taken as those isotopes, over all directions, at a g of 2 and in a much greater field. It isn't one line's width, and where one nucleus gives most of it, ESR may see separate lines. In, Ga and Zn count as bonded to O within 2.65, 2.35 and 2.5 Å, and to H within 2.45, 2.2 and 2.25, and H to O within 1.3. Such a form is almost never the stable one, and many sites have none. Of about 2,100, 99% lay over the mean of the two neighbouring charges in HSE06, and a neutral H atom by 1.7 to 3.2 eV. In eight small radicals in r²SCAN, each element's largest principal values were on average within 3% of those of PySCF with all electrons. In another, whose spin lies in a p orbital of O, r²SCAN's isotropic part there was 50% too large, and HSE06's 4%. At a Zn with spin in its d shell, the core's term that is left out can exceed the isotropic coupling. In six defects' cells in r²SCAN, four k-points moved the largest isotropic coupling by at most 3%, though in three the gap closed, so a larger cell, which wasn't tried, might not hold the electron so. LAK's and HSE06's values are at r²SCAN's structure, and would differ at their own. No second code has repeated a film. Against the largest principal values at ten nuclei, of interstitial Zn in ZnSe, H in CaF₂, muonium in MgO and the radicals ZnH, GaO and InO, HSE06's median miss was 5%, with eight within 30%, which passes our bars of 15% and three quarters. r²SCAN's was 5%, and LAK's 6%. But the only Ga and In among them, in GaO and InO, were 46 and 68% too small in HSE06, 30 and 44% in r²SCAN, and 10 and 12% in LAK. We found no measured coupling of a vacancy, or in a film."], "members": [{"note": "Its form is shallow in r²SCAN, and may ionise in a larger cell. Its form lies over another that a wider search found at its site.", "r²SCAN": 7.0, "LAK": 6.0, "HSE06": 4.0}, {"HSE06": 8.0}, {"note": "Its form lies over another that a wider search found at its site.", "r²SCAN": 2.0, "LAK": 2.0, "HSE06": 2.0}, {"r²SCAN": 107.0, "LAK": 103.0, "HSE06": 97.0}, {"r²SCAN": 6.0, "LAK": 7.0, "HSE06": 5.0}, {"r²SCAN": 88.0, "LAK": 70.0, "HSE06": 80.0}, {"note": "Its form lies over another that a wider search found at its site.", "r²SCAN": 26.0, "LAK": 26.0, "HSE06": 22.0}, {"r²SCAN": 39.0, "LAK": 41.0, "HSE06": 33.0}, {"note": "Its form lies over another that a wider search found at its site.", "r²SCAN": 286.0, "LAK": 265.0, "HSE06": 277.0}, {"note": "Its form is shallow in r²SCAN, and may ionise in a larger cell.", "r²SCAN": 6.0, "LAK": 5.0, "HSE06": 4.0}, {"note": "Its form is shallow in r²SCAN, and may ionise in a larger cell.", "r²SCAN": 94.0, "LAK": 89.0, "HSE06": 84.0}, {"note": "Its form is shallow in r²SCAN, and may ionise in a larger cell. Its form lies over another that a wider search found at its site.", "r²SCAN": 56.0, "LAK": 52.0, "HSE06": 45.0}, {"note": "Its form is shallow in r²SCAN, and may ionise in a larger cell.", "LAK": 49.0, "HSE06": 47.0}, {"r²SCAN": 47.0, "LAK": 45.0, "HSE06": 40.0}, {"note": "Its form lies over another that a wider search found at its site.", "r²SCAN": 25.0, "LAK": 22.0, "HSE06": 20.0}, {"note": "Its form is shallow in r²SCAN, and may ionise in a larger cell.", "r²SCAN": 18.0}, {"LAK": 10.0, "HSE06": 8.0}, {"note": "Its form is shallow in r²SCAN, and may ionise in a larger cell. Its form lies over another that a wider search found at its site.", "r²SCAN": 163.0, "LAK": 163.0, "HSE06": 148.0}, {"note": "Its form lies over another that a wider search found at its site.", "r²SCAN": 16.0, "LAK": 16.0}, {"note": "Its form is shallow in r²SCAN, and may ionise in a larger cell. Its form relaxes to another structure in HSE06.", "r²SCAN": 5.0, "LAK": 5.0, "HSE06": 4.0}, {"note": "Its form is shallow in r²SCAN, and may ionise in a larger cell."}, {"note": "Its form lies over another that a wider search found at its site.", "r²SCAN": 0.0, "LAK": -1.0, "HSE06": 0.0}, {"note": "Its form is shallow in r²SCAN, and may ionise in a larger cell. Its form lies over another that a wider search found at its site.", "r²SCAN": 218.0, "LAK": 205.0, "HSE06": 201.0}]}, {"quantity": "⁶⁷Zn's isotropic coupling at the metal with the most spin at charge 0 (with one electron trapped on metals), in MHz", "methods_and_checks": ["Plane-wave PAW DFT in VASP 6.6.1, with the potentials In_d, Ga_d_GW, Zn, O and H, at 450 eV, in a periodic amorphous cell of about 72 metal atoms, made self-consistent at the one k-point (¼, ¼, ¼). Each run begins with a rough one in PBEsol, which in a charged cell gives a BRMIX warning, as it starts from neutral atoms. Every run is a single point at a structure that r²SCAN relaxed in our DFT code, in a cell that a learned potential had quenched. A defect's structure is a minimum from a search about one site. It needn't be the lowest there, nor its charge the stable one. The cell has one defect for about 100 O, and a uniform background cancels any charge. Its O are matched to the perfect film's by the least movement, which also names any vacant site, and a distance from the defect is from the nearest of that site and its H. r²SCAN and LAK are meta-GGAs, and HSE06 is a screened hybrid. A hyperfine coupling, as ESR or ENDOR sees it, is between the cell's one unpaired electron and a nucleus, with the atoms at rest, scalar relativity and no spin–orbit coupling. It has an isotropic (Fermi contact) part and a dipolar one, and its principal values include both. The core's polarisation is included for O, and left out for the metals. The nuclear g-factors are 5.586 for ¹H, −0.758 for ¹⁷O, 1.231 for ¹¹⁵In, 1.344 for ⁶⁹Ga and 0.350 for ⁶⁷Zn, from PySCF's table. An atom's spin is that within its own sphere, so the atoms' spins add up to less than one, and H's small sphere holds only about 37% of a neutral H atom's. The spread is the share of the atoms over which the spin lies, by the participation ratio of their spins' sizes. The pattern's standard deviation is that in field of all the ESR lines together, resolved splittings included, from the couplings of all the cell's In, Ga and H, taken as those isotopes, over all directions, at a g of 2 and in a much greater field. It isn't one line's width, and where one nucleus gives most of it, ESR may see separate lines. In, Ga and Zn count as bonded to O within 2.65, 2.35 and 2.5 Å, and to H within 2.45, 2.2 and 2.25, and H to O within 1.3. Such a form is almost never the stable one, and many sites have none. Of about 2,100, 99% lay over the mean of the two neighbouring charges in HSE06, and a neutral H atom by 1.7 to 3.2 eV. In eight small radicals in r²SCAN, each element's largest principal values were on average within 3% of those of PySCF with all electrons. In another, whose spin lies in a p orbital of O, r²SCAN's isotropic part there was 50% too large, and HSE06's 4%. At a Zn with spin in its d shell, the core's term that is left out can exceed the isotropic coupling. In six defects' cells in r²SCAN, four k-points moved the largest isotropic coupling by at most 3%, though in three the gap closed, so a larger cell, which wasn't tried, might not hold the electron so. LAK's and HSE06's values are at r²SCAN's structure, and would differ at their own. No second code has repeated a film. Against the largest principal values at ten nuclei, of interstitial Zn in ZnSe, H in CaF₂, muonium in MgO and the radicals ZnH, GaO and InO, HSE06's median miss was 5%, with eight within 30%, which passes our bars of 15% and three quarters. r²SCAN's was 5%, and LAK's 6%. But the only Ga and In among them, in GaO and InO, were 46 and 68% too small in HSE06, 30 and 44% in r²SCAN, and 10 and 12% in LAK. We found no measured coupling of a vacancy, or in a film."], "members": [{"r²SCAN": 299.0, "LAK": 285.0, "HSE06": 304.0}, {"r²SCAN": 307.0, "LAK": 315.0, "HSE06": 319.0}, {"r²SCAN": 379.0, "LAK": 379.0, "HSE06": 390.0}, {"note": "Its form lies over another that a wider search found at its site.", "r²SCAN": 368.0, "LAK": 378.0, "HSE06": 380.0}, {"member": "cell 5, site 138, Zn 66 (2 O)", "r²SCAN": 312.0, "LAK": 307.0, "HSE06": 318.0}, {"member": "cell 7, site 107, Zn 36 (3 O)", "note": "Its form lies over another that a wider search found at its site.", "r²SCAN": 686.0, "LAK": 697.0, "HSE06": 688.0}, {"member": "cell 7, site 107, from a later search, Zn 57 (3 O)", "note": "Its form is shallow in r²SCAN, and may ionise in a larger cell. Its form relaxes to another structure in HSE06.", "r²SCAN": 697.0, "LAK": 720.0, "HSE06": 723.0}, {"member": "cell 7, site 140, Zn 63 (2 O)", "note": "Its form lies over another that a wider search found at its site.", "r²SCAN": 547.0, "LAK": 556.0, "HSE06": 561.0}], "agreement": {"margin": 10.0, "all methods": {"on_each_member's_sign": {"agree": 8, "disagree": 0}, "on_each_pair's_order": {"agree": 25, "disagree": 0, "too_close_to_tell": 3}}, "LAK against r²SCAN": {"on_each_member's_sign": {"agree": 8, "disagree": 0}, "on_each_pair's_order": {"agree": 25, "disagree": 0, "too_close_to_tell": 3}, "mean_difference": 5.25, "mean_absolute_difference_as_percent_of_the_mean_size": 2.2, "mean_absolute_difference_in_changes_between_members_as_percent_of_their_mean_size": 6.9}, "HSE06 against r²SCAN": {"on_each_member's_sign": {"agree": 8, "disagree": 0}, "on_each_pair's_order": {"agree": 25, "disagree": 0, "too_close_to_tell": 3}, "mean_absolute_difference_as_percent_of_the_mean_size": 2.4, "mean_absolute_difference_in_changes_between_members_as_percent_of_their_mean_size": 4.3}}}]}